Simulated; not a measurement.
{"series": "The ions of HfCl₂₋ₙIₙ, in the gas", "what_changes": "the number of Cl ligands that I replaces, n", "about": "These values are gathered from the members' own records, and the series may have further members that aren't given here. A pair of members is compared in the methods that have both. The methods disagree on it if two put it in opposite orders, each by more than any stated margin, and it's otherwise too close to tell if one is within that margin. Signs are counted likewise. A percentage is null where the mean size is within the margin. Agreement between methods doesn't show that they're right.", "quantities": [{"quantity": "the vertical ionisation energy, in eV", "methods_and_checks": ["Single points in PySCF, in a triple-zeta basis with diffuse functions (quadruple zeta for CCSD(T)), on ωB97X-D3(BJ) structures, with a shared spin–orbit shift and, unless the value is vertical, zero-point energy. A member may never have been made. The check that follows covers only the members that are marked as within it. On 24 measured vertical ionisation energies of transition metals' compounds (d⁰ and d¹⁰ halides and oxides, metallocenes and two carbonyls), ωB97M-V is off by a mean of 0.22 eV (2.3%), which passes the limit of 5% that was set beforehand, as do its trends."], "members": [{"member": "HfCl2", "note": "In the reference determinant of CCSD(T), HfCl2 is a mixture of spins (⟨S²⟩ is 0.51, against 0.00 for a pure singlet), which makes CCSD(T) and B2GP-PLYP-D3(BJ) less sure.", "ωB97M-V": 8.28, "PBE0-D3(BJ)": 8.09, "r²SCAN-D4": 8.15, "B2GP-PLYP-D3(BJ)": 8.03, "CCSD(T)": 8.15}, {"member": "HfI2", "note": "In ωB97M-V, HfI2 is a mixture of spins (⟨S²⟩ is 0.25, against 0.00 for a pure singlet), and no energy is corrected for that.", "ωB97M-V": 7.87, "PBE0-D3(BJ)": 7.62, "r²SCAN-D4": 7.75, "B2GP-PLYP-D3(BJ)": 7.53, "CCSD(T)": 7.64}], "agreement": {"margin": 0.05, "all methods": {"on_each_member's_sign": {"agree": 2, "disagree": 0}, "on_each_pair's_order": {"agree": 1, "disagree": 0}}, "PBE0-D3(BJ) against ωB97M-V": {"on_each_member's_sign": {"agree": 2, "disagree": 0}, "on_each_pair's_order": {"agree": 1, "disagree": 0}, "mean_difference": -0.22, "mean_absolute_difference_as_percent_of_the_mean_size": 2.7, "mean_absolute_difference_in_changes_between_members_as_percent_of_their_mean_size": 14.6}, "r²SCAN-D4 against ωB97M-V": {"on_each_member's_sign": {"agree": 2, "disagree": 0}, "on_each_pair's_order": {"agree": 1, "disagree": 0}, "mean_difference": -0.125, "mean_absolute_difference_as_percent_of_the_mean_size": 1.5, "mean_absolute_difference_in_changes_between_members_as_percent_of_their_mean_size": 2.4}, "B2GP-PLYP-D3(BJ) against ωB97M-V": {"on_each_member's_sign": {"agree": 2, "disagree": 0}, "on_each_pair's_order": {"agree": 1, "disagree": 0}, "mean_difference": -0.295, "mean_absolute_difference_as_percent_of_the_mean_size": 3.7, "mean_absolute_difference_in_changes_between_members_as_percent_of_their_mean_size": 22.0}, "CCSD(T) against ωB97M-V": {"on_each_member's_sign": {"agree": 2, "disagree": 0}, "on_each_pair's_order": {"agree": 1, "disagree": 0}, "mean_difference": -0.18, "mean_absolute_difference_as_percent_of_the_mean_size": 2.2, "mean_absolute_difference_in_changes_between_members_as_percent_of_their_mean_size": 24.4}}}, {"quantity": "the adiabatic ionisation energy, in eV", "methods_and_checks": ["Single points in PySCF, in a triple-zeta basis with diffuse functions (quadruple zeta for CCSD(T)), on ωB97X-D3(BJ) structures, with a shared spin–orbit shift and, unless the value is vertical, zero-point energy. A member may never have been made. Each ion has the lowest form that any start reached. Other isomers weren't searched for, and may lie lower. The check that follows covers only the members that are marked as within it. On 23 measured adiabatic ionisation energies of transition metals' compounds (small oxides, carbonyls, Cp compounds and three monofluorides), ωB97M-V is off by a mean of 0.22 eV (2.9%), which passes the limit of 5% that was set beforehand, as do its trends."], "members": [{"member": "HfCl2", "note": "In the reference determinant of CCSD(T), HfCl2 is a mixture of spins (⟨S²⟩ is 0.51, against 0.00 for a pure singlet), which makes CCSD(T) and B2GP-PLYP-D3(BJ) less sure.", "ωB97M-V": 7.66, "PBE0-D3(BJ)": 7.4, "r²SCAN-D4": 7.34, "B2GP-PLYP-D3(BJ)": 7.46, "CCSD(T)": 7.61}, {"member": "HfI2", "note": "In ωB97M-V, HfI2 is a mixture of spins (⟨S²⟩ is 0.25, against 0.00 for a pure singlet), and no energy is corrected for that.", "ωB97M-V": 7.43, "PBE0-D3(BJ)": 7.12, "r²SCAN-D4": 7.08, "B2GP-PLYP-D3(BJ)": 7.11, "CCSD(T)": 7.28}], "agreement": {"margin": 0.05, "all methods": {"on_each_member's_sign": {"agree": 2, "disagree": 0}, "on_each_pair's_order": {"agree": 1, "disagree": 0}}, "PBE0-D3(BJ) against ωB97M-V": {"on_each_member's_sign": {"agree": 2, "disagree": 0}, "on_each_pair's_order": {"agree": 1, "disagree": 0}, "mean_difference": -0.285, "mean_absolute_difference_as_percent_of_the_mean_size": 3.8, "mean_absolute_difference_in_changes_between_members_as_percent_of_their_mean_size": 21.7}, "r²SCAN-D4 against ωB97M-V": {"on_each_member's_sign": {"agree": 2, "disagree": 0}, "on_each_pair's_order": {"agree": 1, "disagree": 0}, "mean_difference": -0.335, "mean_absolute_difference_as_percent_of_the_mean_size": 4.4, "mean_absolute_difference_in_changes_between_members_as_percent_of_their_mean_size": 13.0}, "B2GP-PLYP-D3(BJ) against ωB97M-V": {"on_each_member's_sign": {"agree": 2, "disagree": 0}, "on_each_pair's_order": {"agree": 1, "disagree": 0}, "mean_difference": -0.26, "mean_absolute_difference_as_percent_of_the_mean_size": 3.4, "mean_absolute_difference_in_changes_between_members_as_percent_of_their_mean_size": 52.2}, "CCSD(T) against ωB97M-V": {"on_each_member's_sign": {"agree": 2, "disagree": 0}, "on_each_pair's_order": {"agree": 1, "disagree": 0}, "mean_difference": -0.1, "mean_absolute_difference_as_percent_of_the_mean_size": 1.3, "mean_absolute_difference_in_changes_between_members_as_percent_of_their_mean_size": 43.5}}}, {"quantity": "the adiabatic electron affinity, in eV", "methods_and_checks": ["Single points in PySCF, in a triple-zeta basis with diffuse functions (quadruple zeta for CCSD(T)), on ωB97X-D3(BJ) structures, with a shared spin–orbit shift and, unless the value is vertical, zero-point energy. A member may never have been made. Each ion has the lowest form that any start reached. Other isomers weren't searched for, and may lie lower. The check that follows covers only the members that are marked as within it. On 36 measured adiabatic electron affinities of transition metals' compounds (mostly oxides and carbonyls, with only two halides), ωB97M-V is off by a mean of 0.20 eV (9.8%), which passes the limit of 12% that was set beforehand, as do its trends."], "members": [{"member": "HfCl2", "note": "In the reference determinant of CCSD(T), HfCl2 is a mixture of spins (⟨S²⟩ is 0.51, against 0.00 for a pure singlet), which makes CCSD(T) and B2GP-PLYP-D3(BJ) less sure.", "ωB97M-V": 1.25, "PBE0-D3(BJ)": 1.28, "r²SCAN-D4": 1.24, "B2GP-PLYP-D3(BJ)": 1.35, "CCSD(T)": 1.35}, {"member": "HfI2", "note": "In ωB97M-V, HfI2 is a mixture of spins (⟨S²⟩ is 0.25, against 0.00 for a pure singlet), and no energy is corrected for that.", "ωB97M-V": 1.47, "PBE0-D3(BJ)": 1.43, "r²SCAN-D4": 1.37, "B2GP-PLYP-D3(BJ)": 1.51, "CCSD(T)": 1.53}], "agreement": {"margin": 0.05, "all methods": {"on_each_member's_sign": {"agree": 2, "disagree": 0}, "on_each_pair's_order": {"agree": 1, "disagree": 0}}, "PBE0-D3(BJ) against ωB97M-V": {"on_each_member's_sign": {"agree": 2, "disagree": 0}, "on_each_pair's_order": {"agree": 1, "disagree": 0}, "mean_difference": -0.005, "mean_absolute_difference_as_percent_of_the_mean_size": 2.6, "mean_absolute_difference_in_changes_between_members_as_percent_of_their_mean_size": 31.8}, "r²SCAN-D4 against ωB97M-V": {"on_each_member's_sign": {"agree": 2, "disagree": 0}, "on_each_pair's_order": {"agree": 1, "disagree": 0}, "mean_difference": -0.055, "mean_absolute_difference_as_percent_of_the_mean_size": 4.0, "mean_absolute_difference_in_changes_between_members_as_percent_of_their_mean_size": 40.9}, "B2GP-PLYP-D3(BJ) against ωB97M-V": {"on_each_member's_sign": {"agree": 2, "disagree": 0}, "on_each_pair's_order": {"agree": 1, "disagree": 0}, "mean_difference": 0.07, "mean_absolute_difference_as_percent_of_the_mean_size": 5.1, "mean_absolute_difference_in_changes_between_members_as_percent_of_their_mean_size": 27.3}, "CCSD(T) against ωB97M-V": {"on_each_member's_sign": {"agree": 2, "disagree": 0}, "on_each_pair's_order": {"agree": 1, "disagree": 0}, "mean_difference": 0.08, "mean_absolute_difference_as_percent_of_the_mean_size": 5.9, "mean_absolute_difference_in_changes_between_members_as_percent_of_their_mean_size": 18.2}}}, {"quantity": "the peak of the total cross section for ionisation by electrons, in Å²", "methods_and_checks": ["The binary-encounter-Bethe (BEB) model, on PySCF's Hartree–Fock orbitals with its threshold moved to DFT's ionisation energy, or on G₀W₀'s levels from ωB97X-D3(BJ). Both have core potentials beyond Ne. On 1 measured peak cross section of a transition metal's compound, BEB on Hartree–Fock's levels is off by 0.30 Å² (2.0%), but that is too few to judge."], "members": [{"member": "HfCl2", "note": "In the reference determinant of CCSD(T), HfCl2 is a mixture of spins (⟨S²⟩ is 0.51, against 0.00 for a pure singlet), which makes CCSD(T) and B2GP-PLYP-D3(BJ) less sure.", "BEB on Hartree–Fock's levels": 11.0, "BEB on G₀W₀'s levels": 12.1}, {"member": "HfI2", "note": "In ωB97M-V, HfI2 is a mixture of spins (⟨S²⟩ is 0.25, against 0.00 for a pure singlet), and no energy is corrected for that.", "BEB on Hartree–Fock's levels": 15.6, "BEB on G₀W₀'s levels": 16.8}], "agreement": {"BEB on G₀W₀'s levels against BEB on Hartree–Fock's levels": {"on_each_member's_sign": {"agree": 2, "disagree": 0}, "on_each_pair's_order": {"agree": 1, "disagree": 0}, "mean_difference": 1.15, "mean_absolute_difference_as_percent_of_the_mean_size": 8.6, "mean_absolute_difference_in_changes_between_members_as_percent_of_their_mean_size": 2.2}}}, {"quantity": "the mean static electronic polarisability, in Å³", "methods_and_checks": ["ωB97M-V without its VV10 term, in PySCF, with all electrons in x2c-TZVPPall and diffuse functions. The polarisability is the electronic part alone, from the dipole in small static fields. The check that follows covers only the members that are marked as within it. On 16 measured polarisabilities (of hydrides, halides, three metallocenes and OsO4), ωB97M-V is off by a mean of 0.31 Å³ (3.6%), which passes the limit of 6% that was set beforehand, as do its trends."], "members": [{"member": "HfCl2", "note": "In the reference determinant of CCSD(T), HfCl2 is a mixture of spins (⟨S²⟩ is 0.51, against 0.00 for a pure singlet), which makes CCSD(T) and B2GP-PLYP-D3(BJ) less sure.", "ωB97M-V": 12.6}, {"member": "HfI2", "note": "In ωB97M-V, HfI2 is a mixture of spins (⟨S²⟩ is 0.25, against 0.00 for a pure singlet), and no energy is corrected for that.", "ωB97M-V": 18.4}]}]}